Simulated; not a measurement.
{"formula": "Rb3H2I3", "space_group": "P-1", "property": "Bader charges", "method": {"name": "r²SCAN+rVV10, with Bader's analysis of the density", "program": "our DFT code", "known_error": "In our tests on over 100 crystals, our DFT code's and VASP's mean charges of an element differed by 0.01 e in the median, and by about 0.3 e at most, in perchlorates, where our DFT code's match a calculation with all the electrons."}, "notes": ["A Bader charge is not an oxidation state: in a salt it's usually smaller, and in an alloy it also counts how the atoms share the space.", "Our own script averages the atoms' charges, and gives any maximum of the density on a bond between two like atoms of a non-metal or metalloid to those atoms.", "The values leave out spin–orbit coupling.", "The remaining notes are on the crystal's structure and ground state.", "The gap in r²SCAN+rVV10 is typically 20 to 30% too narrow, by our tests.", "With spin–orbit coupling a gap in r²SCAN+rVV10 is usually too narrow, so it needn't be nearer the real one than the gap without."], "values": {"mean_charges_e": {"Rb": 0.83, "H": -0.02, "I": -0.81}, "mean_basin_volumes_Å3": {"Rb": 30.6, "H": 8.7, "I": 58.7}}, "structure": {"cell": {"a": 4.608, "b": 6.563, "c": 10.254, "alpha": 103.07, "beta": 101.54, "gamma": 101.2}, "sites": [["Rb", "1a", 0, 0, 0], ["Rb", "2i", 0.1254, 0.6723, 0.3106], ["H", "2i", 0.5, 0.4507, 0.4728], ["I", "1e", 0.5, 0.5, 0], ["I", "2i", 0.2639, 0.8804, 0.6885]], "relaxed_in": "r²SCAN+rVV10", "starting_structure": "a calculated one from the Alexandria database"}, "ground_state": {"method": "r²SCAN+rVV10", "program": "our DFT code", "energy_above_hull_meV_per_atom": 42, "magnetic_order": "none"}, "run_times": {"this_property": ["Our DFT code, r²SCAN+rVV10 single point with Bader charges (8 atoms, 140 k-points): 16 s on 16 vCPUs (Intel Xeon)."]}}